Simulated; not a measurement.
{"formula": "Cu2ZnSnS4", "space_group": "Pmn2_1", "property": "surface energy and band edges", "of": {"face": "(2 1 0)", "termination": "Cu2ZnSnS4, with Cu2ZnSnS4 at 1.10 Å beneath it as cut"}, "method": {"name": "r²SCAN on a slab, with HSE06 for the band edges that are marked so", "program": "dft", "known_error": "In our tests on ten faces, ionisation energies were on average 0.4 eV off in HSE06 and 0.8 in r²SCAN, and up to 1.1 and 1.7 too low (MgO), and seven faces' affinities 0.3 and 0.4 eV off on average, and up to 0.9 and 1.2; the surface energy is untested."}, "notes": ["The band edges given are the crystal's own.", "The surface stress is rough: in our test on one face of a metal, it went from 0.8 to 1.9 N/m with the mesh and the thickness.", "The cut breaks 4.2 Cu–S (2.30 to 2.31 Å), 2.1 Sn–S (2.44 Å) and 2.1 Zn–S (2.35 Å) bonds per nm², for the two new faces together.", "The slab is bare and stoichiometric. A learned potential (PET-OMat) chose its cut and starting positions, from which r²SCAN relaxed it, with its middle held. A reconstruction may have been missed.", "The values leave out spin–orbit coupling.", "The remaining notes are on the crystal's structure and ground state.", "A real form can lie above another if it is made at high pressure or temperature. DFT can also misrank two forms, as r²SCAN puts rutile above anatase, and hcp Co above bcc.", "r²SCAN puts Cu's and Ag's filled d levels too high, so such a compound's gap is typically 0.6 to 1.1 eV too narrow, and can close."], "caution": "Some of these results are doubtful; see the notes after them.", "values": {"surface_energy_J_per_m2": 0.49, "ionisation_energy_eV": 5.38, "electron_affinity_eV": 4.99, "ionisation_energy_hse06_eV": 5.87, "electron_affinity_hse06_eV": 4.65, "work_function_eV": 5.42, "gap_at_face_eV": 0.0, "tensile_surface_stress_averaged_over_directions_N_per_m": 0.4, "outer_atoms_move_out_from_slab_middle_A": {"S": {"least": -0.14, "greatest": 0.18}, "Sn": 0.43, "Zn": -0.56, "Cu": -0.62}}, "measured": ["Measured on Cu2ZnSnS4 (I-4): ionisation energy 5.28 eV (single crystal, XPS).", "Measured on Cu2ZnSnS4 (I-4): work function 4.68 eV (single crystal, slight residual surface contamination, XPS)."], "structure": {"cell": {"a": 7.607, "b": 6.615, "c": 6.304}, "sites": [["Cu", "4b", 0.2508, 0.1683, 0], ["Zn", "2a", 0, 0.3341, 0.4953], ["Sn", "2a", 0, 0.664, 0.9957], ["S", "2a", 0, 0.3177, 0.867], ["S", "2a", 0, 0.671, 0.383], ["S", "4b", 0.2432, 0.1554, 0.3628]], "relaxed_in": "r²SCAN", "starting_structure": "a calculated one from the Materials Project", "slab": {"atoms": 96, "thickness_A": 19.8, "surface_cell": {"a": 6.3, "b": 15.26, "gamma": 90.0}}}, "ground_state": {"method": "r²SCAN", "program": "dft", "energy_above_hull_meV_per_atom": 10, "magnetic_order": "none"}, "notes_on_the_results": {"notes": ["The face has states of its own at the Fermi level. Moments or a larger reconstruction could open a gap and lower the energy.", "HSE06 was run on a mesh that is coarse for a slab with no gap, so its band edges are less sure.", "The remaining notes are on the crystal's structure and ground state.", "Another structure of this formula, a measured one (COD 4328658) in space group I-4, lies 8 meV per atom below the crystal."]}, "run_times": {"this_property": ["The learned potential PET-OMat, first guess at the structure, which DFT may not use (16 atoms): 10 s on 4 vCPUs (Intel Xeon).", "The learned potential PET-OMat, screening and relaxations of candidate slabs, 3 runs (at most 128 atoms): from 63 s (1 face) to 4.2 min (13 faces) on 16 vCPUs, summing to 6.5 min.", "r²SCAN relaxation in a fixed cell, 7 runs (cell with vacuum): from 16 s (32 atoms, 12 k-points, 4 steps) to 3.5 min (96 atoms, 18 k-points, 5 steps) on 16 vCPUs (AMD EPYC), summing to 11 min.", "r²SCAN single point, 9 runs: from 19 s (48 atoms, 6 k-points, cell with vacuum) to 4.9 min (96 atoms, 36 k-points, cell with vacuum) on 16 vCPUs (AMD EPYC), summing to 12 min.", "r²SCAN single point, 3 runs: from 33 s (16 atoms, 105 k-points) to 43 s (32 atoms, 9 k-points, cell with vacuum) on 4 vCPUs (AMD EPYC), summing to 1.9 min.", "r²SCAN single point with band energies, 2 runs (cell with vacuum): 73 s (48 atoms, 20 k-points, bands at 16 k-points) and 2.2 min (80 atoms, 15 k-points, bands at 14 k-points) on 16 vCPUs (AMD EPYC).", "r²SCAN single point with band energies, 2 runs (16 atoms, bands at 1 k-point): 23 s (54 k-points) and 23 s (64 k-points) on 4 vCPUs (AMD EPYC).", "HSE06 single point (16 atoms, 54 k-points): 37 s on 16 vCPUs (AMD EPYC).", "HSE06 single point, 2 runs (cell with vacuum): 7.1 min (32 atoms, 9 k-points) and 99 min (48 atoms, 6 k-points) on 16 vCPUs (AMD EPYC).", "HSE06 single point (64 atoms, 8 k-points, cell with vacuum): 47 min on 32 vCPUs (AMD EPYC).", "Together these used 63 vCPU-hours.", "These runs were for 3 cuts of its faces together."]}}